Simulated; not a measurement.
{"formula": "Pr5Ni6In11", "space_group": "Cmmm", "property": "electric field gradients and quadrupole couplings", "method": {"name": "r²SCAN", "program": "our DFT code", "known_error": "In our tests on 74 crystals, 83 quadrupole couplings of various elements lay typically 10% from the measured ones, and within 25% four times in five, though small ones can be far off."}, "notes": ["The gradients are for atoms at rest. Vzz is the tensor's principal value of largest size. A coupling is the size of eQVzz/h, for the isotope's tabulated quadrupole moment Q (Stone, IAEA, INDC(NDS)-0833, 2021). A site's number counts its element's sites in the structure's order.", "Spin–orbit coupling is left out, which can move the gradients at and beside In. In our tests it moved some heavy elements' by next to nothing, and Bi's in Bi₂Se₃ by over half.", "In our tests on five metals of lanthanides with 4f in the core, each relaxed in both codes, our DFT code's and VASP's gradients at atoms other than the lanthanide and Pt differed by up to a quarter, and small ones and their asymmetries by more.", "Any hyperfine field from the 4f moments of Pr is left out.", "The remaining notes are on the crystal's structure and ground state.", "Pr is calculated as trivalent, with its 4f electrons held in the core, so their moment and levels are left out. Its PAW file is pslibrary's, regenerated with an added f projector that was set by agreement with VASP."], "caution": "Some of these results are doubtful; see the notes after them.", "values": {"sites": {"Pr1": {"Vzz_1e21_V_per_m2": null}, "Pr2": {"Vzz_1e21_V_per_m2": null}, "Ni1": {"Vzz_1e21_V_per_m2": 1.51, "asymmetry": 0.87, "isotope": "61Ni", "quadrupole_coupling_size_MHz": 5.9, "highest_NQR_line_MHz": 3.3}, "Ni2": {"Vzz_1e21_V_per_m2": 3.67, "asymmetry": 0.7, "isotope": "61Ni", "quadrupole_coupling_size_MHz": 14.4, "highest_NQR_line_MHz": 7.77}, "In1": {"Vzz_1e21_V_per_m2": 23.9, "asymmetry": 0.0, "Vzz_axis": "along a", "isotope": "115In", "quadrupole_coupling_size_MHz": 445, "highest_NQR_line_MHz": 74.2}, "In2": {"Vzz_1e21_V_per_m2": -4.98, "asymmetry": 0.78, "Vzz_axis": "along b", "isotope": "115In", "quadrupole_coupling_size_MHz": 92.9, "highest_NQR_line_MHz": 14.7}, "In3": {"Vzz_1e21_V_per_m2": 10.4, "asymmetry": 0.81, "Vzz_axis": "along c", "isotope": "115In", "quadrupole_coupling_size_MHz": 194, "highest_NQR_line_MHz": 30.6}, "In4": {"Vzz_1e21_V_per_m2": 8.59, "asymmetry": 0.5, "Vzz_axis": "along a", "isotope": "115In", "quadrupole_coupling_size_MHz": 160, "highest_NQR_line_MHz": 26.2}, "In5": {"Vzz_1e21_V_per_m2": 9.69, "asymmetry": 0.67, "Vzz_axis": "along b", "isotope": "115In", "quadrupole_coupling_size_MHz": 181, "highest_NQR_line_MHz": 29.0}}}, "structure": {"cell": {"a": 14.638, "b": 14.64, "c": 4.417}, "sites": [["Pr", "2a", 0, 0, 0], ["Pr", "8q", 0.1378, 0.3273, 0.5], ["Ni", "4i", 0, 0.4084, 0], ["Ni", "8q", 0.083, 0.1384, 0.5], ["In", "2c", 0.5, 0, 0.5], ["In", "4g", 0.339, 0, 0], ["In", "4h", 0.1931, 0, 0.5], ["In", "4i", 0, 0.2259, 0], ["In", "8p", 0.1906, 0.1555, 0]], "relaxed_in": "r²SCAN", "starting_structure": "a calculated one from the Materials Project"}, "ground_state": {"method": "r²SCAN", "program": "our DFT code", "energy_above_hull_meV_per_atom": 0, "magnetic_order_without_4f_moments": "none"}, "notes_on_the_results": {"notes": ["In 10²¹ V/m², Vzz comes out as −12.4 (asymmetry 0.96) at Pr1 and +3.96 (asymmetry 0.30) at Pr2. That isn't given as a value, since the 4f electrons are frozen as a round shell, which leaves out their own gradient.", "By Löwdin's projections, In1's p orbital along the axis of Vzz holds 0.61 electrons, and the two across it 0.88 each on average; In3's p orbital along the axis of Vzz holds 0.63 electrons, and the two across it 0.79 each on average; In5's p orbital along the axis of Vzz holds 0.67 electrons, and the two across it 0.79 each on average. These counts move charge from anions to cations, so they compare only between sites with like neighbours, and to about 0.03 electron. In our tests such counts followed large changes of a gradient, but not always those of about 10%.", "The gradient at Ni1 and Ni2 is less sure than the known error says. In our repeats of gradients over 0.3 × 10²¹ V/m² that passed our other checks, our DFT code's and VASP's sizes differed by over a quarter at 17 of 48 sites of Ni and 12 of 44 of Ir, against 4% of all others.", "At Ni1 and Ni2, a coarser mesh of k-points may change the gradient by up to a quarter, or by 0.04 × 10²¹ V/m² where it is small.", "Where the asymmetry is near 1, Vzz's sign and axis say little."]}, "run_times": {"this_property": ["Our DFT code, r²SCAN single point with electric field gradients, 2 runs (22 atoms): 28 s (192 k-points) and 66 s (360 k-points) on 16 vCPUs (AMD EPYC).", "Our DFT code, r²SCAN single point (22 atoms, 192 k-points): 47 s on 16 vCPUs (AMD EPYC).", "Together these used 38 vCPU-minutes."]}}